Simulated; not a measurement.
{"formula": "BaY2F8", "space_group": "I-42m", "property": "relaxed structure and formation energy", "method": {"name": "r²SCAN", "program": "dft", "known_error": "On oxides and halides in our tests, it missed measured formation enthalpies by 0.07 eV per atom and volumes by 1% on average. Its competing phases and elements may have used any of our builds. Put on one zero, their energies agreed within 0.13 meV per atom in nine of ten, but about one magnetic run in fifty ended in another state."}, "notes": ["The hull is built from a list of measured and predicted phases of these elements, in the same method. Most of those were relaxed by a learned potential and then loosely by DFT, which in a few left the potential's cell as it was.", "In our tests the cohesive energies of 22 transition metals missed by 0.4 eV per atom on average, and a compound carries its elements' errors in proportion.", "A label such as F1 counts that element's sites, in the structure's order.", "The formation energy is relative to bcc Ba, hcp Y (ferromagnetic in r²SCAN, unlike the real metal; the moments lower that metal by about 40 meV per Y atom) and F₂ molecules.", "The relaxed crystal is itself among the listed phases, one from the Materials Project.", "The gap of a halide in r²SCAN is typically 25 to 35% too narrow, by our tests."], "values": {"formation_energy_eV_per_atom": -4.294, "energy_above_hull_meV_per_atom": 138, "cohesive_energy_eV_per_atom": 5.87, "band_gap_eV": 7.83, "gap_is_direct": false, "least_direct_gap_eV": 7.9, "density_g_per_cm3": 4.0, "volume_Å3_per_atom": 17.62, "magnetic_order": "none", "dimensions_of_bonding": 3, "is_polar": false, "nearest_neighbours_Å": {"Y–F": 2.09, "Ba–F": 2.51}, "neighbours": {"Ba": "8 F (4 at 2.51 and 4 at 3.01 Å) [distorted BaF₈ triangular dodecahedron]", "Y": "6 F (2 at 2.09, 2 at 2.23 and 2 at 2.25 Å) [YF₆ octahedron, angles 87 to 97°]", "F1": "2 Y at 2.23 and 2.25 Å (135° apart) and 1 Ba at 3.01 Å", "F2": "1 Y at 2.09 Å and 1 Ba at 2.51 Å"}, "lowest_mixture_of_other_formulas": [{"formula": "Ba4Y3F17", "space_group": "P1", "share_of_atoms": 0.545, "formation_energy_eV_per_atom": -4.376, "structure_is_from": "the Materials Project"}, {"formula": "YF3", "space_group": "Pnma", "share_of_atoms": 0.455, "formation_energy_eV_per_atom": -4.486, "structure_is_from": "the Materials Project"}], "energy_above_that_mixture_meV_per_atom": 132}, "measured": ["Measured on BaY2F8 (monoclinic, C2/m): density 4.97 g/cm³ (single crystal)."], "structure": {"cell": {"a": 5.367, "c": 13.455}, "sites": [["Ba", "2a", 0, 0, 0], ["Y", "4e", 0, 0, 0.311], ["F", "8i", 0.2059, 0.2059, 0.1912], ["F", "8i", 0.2063, 0.2063, 0.4143]], "relaxed_in": "r²SCAN", "before_relaxation": {"source": "a calculated one from the Materials Project", "space_group": "I-4", "cell": {"a": 5.426, "c": 13.565}, "sites": [["Ba", "2a", 0, 0, 0], ["Y", "4e", 0, 0, 0.3139], ["F", "8g", 0.1795, 0.2263, 0.4182], ["F", "8g", 0.1966, 0.7849, 0.8069]]}}, "notes_on_the_results": {"notes": ["DFT reaches this structure both by itself and after a learned potential has taken the relaxation's first steps. No distortion of lower symmetry was looked for, except any that an order of spins or orbitals brings, so the crystal may be unstable against one.", "The crystal's relaxation began in space group I-4 with 11 atoms in the primitive cell, and ended within 0.03 Å of the higher symmetry of space group I-42m.", "Through its 8 F, Ba shares edges with 2 Y, and corners with 8 Y. Through its 6 F, Y shares an edge with 1 Ba, and corners with 4 Ba and 4 Y (Y–F–Y 135°).", "The crystal lies 138 meV per atom above another structure of this formula, one from the Materials Project in space group C2/m. That structure has a formation energy of −4.432 eV per atom and 14.0 Å³ per atom, and is listed with 11 atoms in its primitive cell. On its own mesh of k-points, that structure's gap is 8.0 eV in r²SCAN.", "No moments survive from a start with parallel spins.", "The band gap is indirect, from a point near k = (0.5, 0, 0) to Γ. The least direct gap lies at Γ. Here k is in the reciprocal axes of the conventional cell."]}, "run_times": {"relaxation_and_ground_state": ["The learned potential PET-MAD, first guess at the structure, which DFT may not use (11 atoms): 15 s on 4 vCPUs (AMD EPYC).", "r²SCAN single point, 2 runs (11 atoms, 75 k-points, spin-polarised): 16 to 18 s each on 4 vCPUs (Intel Xeon).", "r²SCAN relaxation, 2 runs (11 atoms): 14 s (32 k-points, 5 steps) and 27 s (75 k-points, 7 steps) on 4 vCPUs (Intel Xeon).", "r²SCAN relaxation (11 atoms, 200 k-points, 2 steps): 9 s on 16 vCPUs (Intel Xeon).", "r²SCAN single point with band energies, 2 runs (11 atoms, 75 k-points): 12 s (bands at 13 k-points) and 24 s (bands at 45 k-points) on 4 vCPUs (Intel Xeon).", "Together these used 11 vCPU-minutes."]}}